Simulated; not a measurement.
{"formula": "B4C", "space_group": "P1", "property": "a calculation that gave no result", "of": {"calculation": "small strains"}, "method": {"name": "small strains, for the crystal as relaxed in r²SCAN", "program": "The DFT code for the ground state"}, "notes": ["The remaining notes are on the crystal's structure and ground state.", "r²SCAN can give a metal moments that are too large, or that the real one lacks, and can choose the wrong order."], "caution": "The crystal's structure or ground state is in some doubt; see the notes after the results.", "structure": {"cell": {"a": 5.1, "b": 5.1, "c": 22.317, "alpha": 92.89, "beta": 94.82, "gamma": 114.35}, "sites": [["B", "1a", 0, 0, 0], ["B", "1a", 0.0005, 0.0874, 0.2379], ["B", "1a", 0.0348, 0.7551, 0.4599], ["B", "1a", 0.0541, 0.7188, 0.9605], ["B", "1a", 0.0544, 0.8056, 0.199], ["B", "1a", 0.0598, 0.1357, 0.8661], ["B", "1a", 0.0964, 0.7565, 0.0408], ["B", "1a", 0.1036, 0.955, 0.395], ["B", "1a", 0.1089, 0.2864, 0.3962], ["B", "1a", 0.1613, 0.4477, 0.7581], ["B", "1a", 0.1807, 0.4823, 0.3317], ["B", "1a", 0.1851, 0.4127, 0.5968], ["B", "1a", 0.1959, 0.0699, 0.9327], ["B", "1a", 0.2039, 0.4829, 0.8387], ["B", "1a", 0.2373, 0.1294, 0.5574], ["B", "1a", 0.245, 0.5517, 0.4635], ["B", "1a", 0.2611, 0.1342, 0.0639], ["B", "1a", 0.2824, 0.167, 0.6377], ["B", "1a", 0.3317, 0.3316, 0.0002], ["B", "1a", 0.338, 0.6643, 0.001], ["B", "1a", 0.3449, 0.8595, 0.3548], ["B", "1a", 0.3786, 0.4806, 0.5298], ["B", "1a", 0.386, 0.8115, 0.1971], ["B", "1a", 0.3867, 0.9006, 0.4353], ["B", "1a", 0.4032, 0.8627, 0.936], ["B", "1a", 0.442, 0.5303, 0.1576], ["B", "1a", 0.4415, 0.6189, 0.3961], ["B", "1a", 0.447, 0.5465, 0.6611], ["B", "1a", 0.4817, 0.5686, 0.2379], ["B", "1a", 0.5216, 0.0619, 0.5974], ["B", "1a", 0.5728, 0.2383, 0.9605], ["B", "1a", 0.5738, 0.2105, 0.7984], ["B", "1a", 0.5844, 0.8762, 0.1293], ["B", "1a", 0.5871, 0.2732, 0.5329], ["B", "1a", 0.6158, 0.2757, 0.0408], ["B", "1a", 0.6388, 0.9312, 0.7583], ["B", "1a", 0.6472, 0.9451, 0.2611], ["B", "1a", 0.6569, 0.338, 0.6639], ["B", "1a", 0.668, 0.9943, 0.0008], ["B", "1a", 0.6814, 0.9661, 0.8386], ["B", "1a", 0.7169, 0.1423, 0.1971], ["B", "1a", 0.7247, 0.4759, 0.199], ["B", "1a", 0.7534, 0.6514, 0.5573], ["B", "1a", 0.7712, 0.6224, 0.3948], ["B", "1a", 0.7837, 0.2793, 0.7319], ["B", "1a", 0.7958, 0.6702, 0.1348], ["B", "1a", 0.799, 0.6897, 0.6379], ["B", "1a", 0.8268, 0.3413, 0.3548], ["B", "1a", 0.8489, 0.3413, 0.8629], ["B", "1a", 0.8526, 0.4065, 0.5975], ["B", "1a", 0.866, 0.3806, 0.4353], ["B", "1a", 0.9185, 0.5416, 0.7983], ["B", "1a", 0.9258, 0.8751, 0.7991], ["B", "1a", 0.9585, 0.0468, 0.1576], ["B", "1a", 0.9705, 0.6877, 0.3269], ["B", "1a", 0.9949, 0.0723, 0.7348], ["C", "1a", 0.0495, 0.9587, 0.6735], ["C", "1a", 0.2003, 0.2547, 0.1238], ["C", "1a", 0.2448, 0.3596, 0.2732], ["C", "1a", 0.2453, 0.2063, 0.7988], ["C", "1a", 0.3949, 0.6623, 0.7224], ["C", "1a", 0.4503, 0.753, 0.8739], ["C", "1a", 0.4617, 0.9337, 0.0642], ["C", "1a", 0.5172, 0.733, 0.597], ["C", "1a", 0.5876, 0.065, 0.3213], ["C", "1a", 0.6292, 0.172, 0.4696], ["C", "1a", 0.8102, 0.4474, 0.926], ["C", "1a", 0.8474, 0.746, 0.2621], ["C", "1a", 0.8637, 0.5442, 0.0766], ["C", "1a", 0.9903, 0.8614, 0.5222]], "relaxed_in": "r²SCAN", "starting_structure": "a calculated one from the Alexandria database"}, "ground_state": {"method": "r²SCAN", "program": "dft", "energy_above_hull_meV_per_atom": 103, "magnetic_order": "ferromagnetic", "kind_of_order_is_decided_in_this_method": false}, "notes_on_the_results": {"notes": ["A strained cell's electrons did not reach self-consistency.", "The remaining notes are on the crystal's structure and ground state.", "The crystal lies 103 meV per atom above another structure of this formula, one from the Materials Project in space group Cm.", "The magnetic order is undecided, since a rougher run with opposed spins, which are slight within the atomic spheres, ended near or below parallel spins and wasn't followed up."]}, "run_times": {"this_calculation": ["r²SCAN relaxation in a fixed cell for the elastic constants, with its SCF unconverged, 4 runs (70 atoms, 162 k-points, spin-polarised): from 30 min to 2.6 h (5 steps) on 16 vCPUs (AMD EPYC), summing to 4.9 h."]}}